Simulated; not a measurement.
{"property": "capture of carriers at a defect's level", "host": "monoclinic HfO₂", "formula": "HfO2", "space_group": "P2_1/c", "defect": "Nb on a site of Hf next to an interstitial H", "symbol": "Nb_Hf–H_i", "level": "(+2/+1)", "series": ["Capture at the levels of Nb_Hf–H_i in monoclinic HfO₂", "Capture at the (+2/+1) level of Nb_Hf in monoclinic HfO₂, alone and with a neighbouring defect", "Capture at the (+2/+1) level of H_i in monoclinic HfO₂, alone and with a neighbouring defect"], "method": "Every value is calculated by DFT, and not measured, in our plane-wave PAW DFT code. Each is under its method's name: the screened hybrid HSE06; DD-r²SCAN, which is r²SCAN with a share of 1/ε∞ = 0.22 of unscreened exact exchange; the middle-range hybrid HISS; or plain r²SCAN, whose gap is too narrow. The cell has 144 sites, on r²SCAN's lattice, with one mean-value k-point and smooth cutoffs centred on 510 eV (HSE06 and HISS) and 540 eV (DD-r²SCAN and r²SCAN). Each charge's start came from a search of many sites, shapes and spins in r²SCAN and HSE06, on an earlier build. HSE06 relaxed those starts. To find two states that a downhill path joins, one charge's structure is then given the other charge and relaxed. Each method relaxed both states at those spins, and followed each along the line through the minima, with closed shells kept unpolarised. Lower electronic states were searched for at both minima's structures, and not at the other points. The points take a looser SCF tolerance than the default, which moved a test's energy by under 0.2 meV. Where the carrier leaves its orbital on the defect, the difference of the two curves is extended as a straight line. Levels have Kumagai and Oba's correction (Phys. Rev. B 89, 195205), and count from that method's own band edges. The ions beyond the cell are added, as a second vibration that a point charge displaces, to the relaxation energies, Huang–Rhys factors, light, barriers and cross-sections. Cross-sections follow Alkauskas, Yan and Van de Walle (Phys. Rev. B 90, 075202), on each method's anharmonic curves. All take HSE06's electron–phonon coupling with the bands within 26 meV of the edge, uncorrected for the cell's charge, and a point charge's Sommerfeld factor at HSE06's harmonic mean mass. That analysis is by our own code. There is no spin–orbit coupling, dispersion term, vibrational entropy or narrowing of the gap by vibrations.", "lab_check": {"result": "This kind missed most of the marks that were set before it was compared with measurements. Only its levels passed. The figures are HSE06's, mostly for Si, Ge and GaN, and no gate oxide or silicon nitride was checked.", "levels": "Passed in HSE06 and DD-r²SCAN, and missed in the other two. 55 of 57 were found, and missed by 0.13 eV on average (10% of the gap), and by up to 0.67. DD-r²SCAN's missed by 0.13, HISS's by 0.18 and r²SCAN's by 0.28. Differences within a host missed by 0.14 eV, which is 90% of their mean size, though those over 0.2 eV had the right sign in 93% of pairs. The only three in oxides (Ga₂O₃ and ZnO) were all about 0.4 eV too shallow (34 to 71% of their depth). HSE06's gaps of GaN and AlN are 8% too narrow, and the other hybrids' 5 to 16% too wide. Oxides' gaps may be further off.", "relaxation_energies": "Missed. 20 were too large by 0.17 eV on average (53% of the measured mean), as an offset and not a factor, and the other hybrids' were larger still. In GaN about 0.07 eV of that comes from how the measured ones are defined. Changes within a host were good to 28%, and those over 0.1 eV had the right sign in 96% of pairs. Ten phonon energies were 37% too low, largely as they leave out the ions beyond the cell.", "light": "Missed. All 16 energies were too low, by 0.45 eV on average (17%; DD-r²SCAN's missed by 12% and HISS's by 11%) and by up to 1.3 in ZnO, though changes over 0.2 eV within a host all had the right sign. Ten widths in GaN were within 11% on average, but their order was unreliable.", "cross_sections": "Missed badly. 30 of 44 got a value. The 16 that release under three times their relaxation energy were off by a median factor of 10, and by up to 10⁵. The other 14 were off by a median factor of about 6,000, and by up to 10¹⁰ or more, nearly all too low, as were all 7 at attractive centres.", "barriers": "Missed. The cross-sections' own had a value for only 11, which missed by 0.02 eV on average, or as much as their size. Of the 16 classical barriers on the curves, 8 were under 0.1 eV, and the rest were 0.12 to 2.3 eV. So a high barrier or a small cross-section here doesn't show that the real capture is slow."}, "known_error": "A random sample, of 69 levels of 25 defects, was repeated in HSE06 in a cell about twice as large, at one k-point. In gaps over 2 eV the levels moved by 0.3% of the gap on average, the relaxation energies by 1.5% of their mean and the barriers by 5% of theirs. In narrower gaps those were 1.3%, 7% and 27%, the last mostly in a few cases. Cross-sections typically moved under twofold, but at worst by over 10⁵ (in Ge). By the later, fuller set of those repeats, about one in nine distances between the minima, and one in seven Huang–Rhys factors, moved by 10% or more. Searching 26 crossings in all coordinates changed their barriers by about 20% of their mean, and lowered 5 by over 0.1 eV. In a small cell, VASP's HSE06 repeated 172 sums of the two relaxation energies to 0.3% of their mean in the wider gaps, and to 0.5% in the narrower. In one more it ended in another electronic state, and was 55% higher. A barrier that rests on an extended curve is rough. Searching 61 defects again, with three times the random moves, found a lower state at 7 of their 183 stable charges (4%).", "definitions": "Q is the mass-weighted distance along the straight line from the higher charge's minimum (x = 0) to the lower's (x = 1). A charge's relaxation energy is its energy at the other's structure above its own minimum. Its phonon energy is from the cell's curvature along Q about that minimum, and its Huang–Rhys factor counts the phonons in its relaxation. A barrier on the curves is the least classical energy at which the two states meet, with the carrier at its band's edge. Tunnelling or a crossing off the line can make a real activation energy far lower, and a repulsive centre's field adds to it. Marcus's is (released − λ)²/4λ, for the mean relaxation energy λ, where the two are within twofold. A capture is inverted if it releases more than the final charge's relaxation energy. Light's energies are vertical ones, between the level and that band's edge. They're given where they lie in the gap and both charges keep the carrier on the defect, and don't show that it glows. A width is at half height, for a Gaussian. It takes one vibration along the line for all those in the cell, and so is narrower than they would give wherever soft and stiff ones both take part. A cross-section is for direct capture by many phonons alone, into one final structure, and is the coefficient over √(3kT/m), with the density-of-states mass. It leaves out capture through excited or hydrogen-like states, other vibrations, Auger capture and light, so a real one can be far larger. The carrier is taken to be in its band, though many oxides trap holes by themselves. A host's atom between the sites, with an empty site beside it, has sometimes just swung aside by about 1 Å, with its bonds whole. A small v is a vacancy.", "notes_with_values_in_HSE06_unless_they_name_another_method": ["In this host HSE06 traps a hole with no defect, about 0.11 eV from its band's edge. So a defect binds one only by as much as its level is deeper than that.", "Some of these results are doubtful; see the notes after them."], "band_gap_eV": {"HSE06": 5.72, "DD-r²SCAN": 6.58, "HISS": 6.58, "r²SCAN": 4.59}, "level_above_valence_band_eV": {"HSE06": 3.58, "DD-r²SCAN": 3.93, "HISS": 3.94, "r²SCAN": 2.96}, "distance_between_the_minima_u½Å": {"HSE06": 1.32, "DD-r²SCAN": 1.34, "HISS": 1.31, "r²SCAN": 1.29}, "longest_move_of_an_atom_Å": {"HSE06": 0.11, "DD-r²SCAN": 0.12, "HISS": 0.11, "r²SCAN": 0.11}, "part_of_each_relaxation_energy_from_ions_beyond_the_cell_eV": 0.28, "states": [{"charge": 2, "net_spin_μB": 0, "structure_in_HSE06": "One H lies between the sites, with 1 O at 0.97 Å. One Nb lies on a 7-fold site of Hf, with 7 O at 1.92 to 2.22 Å. Those two atoms are 2.96 Å apart.", "relaxation_energy_eV": {"HSE06": 0.92, "DD-r²SCAN": 0.95, "HISS": 1.0, "r²SCAN": 0.84}, "phonon_energy_meV": {"HSE06": 56, "DD-r²SCAN": 57, "HISS": 60, "r²SCAN": 54}, "Huang_Rhys_factor": {"HSE06": 15.0, "DD-r²SCAN": 15.0, "HISS": 15.0, "r²SCAN": 14.0}}, {"charge": 1, "net_spin_μB": 1, "structure_in_HSE06": "One H lies between the sites, with 1 O at 0.97 Å. One Nb lies on a 7-fold site of Hf, with 7 O at 2.00 to 2.26 Å. Those two atoms are 2.95 Å apart.", "relaxation_energy_eV": {"HSE06": 0.92, "DD-r²SCAN": 0.97, "HISS": 1.01, "r²SCAN": 0.83}, "phonon_energy_meV": {"HSE06": 55, "DD-r²SCAN": 56, "HISS": 59, "r²SCAN": 53}, "Huang_Rhys_factor": {"HSE06": 15.0, "DD-r²SCAN": 16.0, "HISS": 16.0, "r²SCAN": 14.0}}], "electron_capture": {"reaction": "Nb_Hf–H_i(+2) + e⁻ → Nb_Hf–H_i(+1)", "centre": "attractive", "energy_released_eV": {"HSE06": 2.14, "DD-r²SCAN": 2.65, "HISS": 2.64, "r²SCAN": 1.63}, "barrier_rests_on_an_extended_curve_in": "HSE06 and DD-r²SCAN", "Marcus's_barrier_eV": {"HSE06": 0.41, "DD-r²SCAN": 0.74, "HISS": 0.67, "r²SCAN": 0.19}, "emitted_light_eV": {"HSE06": 1.22, "DD-r²SCAN": 1.68, "HISS": 1.63, "r²SCAN": 0.79}, "its_width_at_0_K_eV": {"HSE06": 0.57, "DD-r²SCAN": 0.59, "HISS": 0.61, "r²SCAN": 0.53}, "absorbed_light_that_frees_the_carrier_eV": {"HSE06": 3.06, "DD-r²SCAN": 3.61, "HISS": 3.64, "r²SCAN": 2.47}, "doubts_on_the_cross_section": "An attractive centre often captures much faster through its hydrogen-like states.", "direct_multiphonon_cross_section_at_300_K_cm²": {"HSE06": 1.8e-17, "DD-r²SCAN": 6.7e-20, "HISS": 3.3e-19, "r²SCAN": 6.8e-16}, "its_range_among_the_hybrids_in_decades": 2.4, "in_HSE06": {"coupling_eV_per_u½Å": 0.02, "coupling_taken_at": "Nb_Hf–H_i(+1)", "Sommerfeld_factor_at_300_K": 21.0, "coefficient_at_300_K_cm³_per_s": 1.6e-10, "cross_section_cm²": {"150 K": 1.6e-17, "450 K": 3.4e-17}, "its_activation_energy_near_300_K_eV": 0.03}}, "hole_capture": {"reaction": "Nb_Hf–H_i(+1) + h⁺ → Nb_Hf–H_i(+2)", "centre": "repulsive", "energy_released_eV": {"HSE06": 3.58, "DD-r²SCAN": 3.93, "HISS": 3.94, "r²SCAN": 2.96}, "barrier_on_the_curves_eV": {"DD-r²SCAN": "over 2.5"}, "Marcus's_barrier_eV": {"HSE06": 1.92, "DD-r²SCAN": 2.29, "HISS": 2.14, "r²SCAN": 1.34}, "emitted_light_eV": {"HSE06": 2.66, "DD-r²SCAN": 2.97, "HISS": 2.94, "r²SCAN": 2.12}, "its_width_at_0_K_eV": {"HSE06": 0.56, "DD-r²SCAN": 0.57, "HISS": 0.6, "r²SCAN": 0.54}, "absorbed_light_that_frees_the_carrier_eV": {"HSE06": 4.5, "DD-r²SCAN": 4.9, "HISS": 4.95, "r²SCAN": 3.79}, "doubts_on_the_cross_section": "In HSE06 the capture releases over three times its relaxation energy, where one vibration gives far too little, and other routes usually take over. The coupling along the line is very weak, as it is where symmetry forbids it, so other vibrations, or a band just past the edge, may carry the capture.", "direct_multiphonon_cross_section_at_300_K_cm²": {"HSE06": "under 1e-24", "DD-r²SCAN": "under 1e-24", "HISS": "under 1e-24", "r²SCAN": "under 1e-24"}, "in_HSE06": {"coupling_eV_per_u½Å": 0.0015, "coupling_taken_at": "Nb_Hf–H_i(+2)", "Sommerfeld_factor_at_300_K": 0.0014}}, "agreement_between_methods": {"the_level_lies": {"in the gap's upper half": "HSE06, DD-r²SCAN, HISS and r²SCAN"}, "the_lower_barrier_on_the_curves_is": {"the electron's": "HSE06, DD-r²SCAN, HISS and r²SCAN"}, "the_electron's_capture_is": {"inverted": "HSE06, DD-r²SCAN, HISS and r²SCAN"}, "the_hole's_capture_is": {"inverted": "HSE06, DD-r²SCAN, HISS and r²SCAN"}, "range_of_λ_among_the_hybrids_as_percent_of_its_mean": 9}, "atoms_in_HSE06": {"orbital_that_takes_the_carrier": "By Löwdin's projections at x = 0.5 and one k-point, which can make like atoms differ, it has 75% on Nb1 (mostly d), and 1% on the half of the atoms that is furthest from the defect.", "bonds_and_near_distances_that_change_most_Å_from_+2_to_+1": ["O6–Nb1 2.055 → 2.173", "Hf4–O6 2.340 → 2.228", "O2–Nb1 1.918 → 1.998", "Hf3–O2 2.232 → 2.154", "Hf5–O4 2.128 → 2.058", "O4–Nb1 1.953 → 2.016"], "columns": "atom | place at x = 0, in Å from the defect's middle | move to x = 1, in Å | moments at x = 0 and 1, in μB | Bader charges likewise", "nearest_atoms": ["H1 | -0.58 -0.15 1.35 | 0.00 0.01 -0.04 | 0.00 0.00 | 0.60 0.60", "Nb1 | 0.58 0.15 -1.35 | 0.00 -0.01 -0.02 | 0.00 0.77 | 2.95 2.56", "O1 | -0.95 0.62 1.83 | 0.00 -0.01 0.00 | 0.00 0.00 | -1.33 -1.33", "O2 | -0.53 1.56 -0.68 | 0.01 0.08 0.03 | 0.00 0.02 | -1.27 -1.32", "O3 | -1.55 -1.77 0.98 | -0.01 -0.01 0.01 | 0.00 0.00 | -1.37 -1.37", "O4 | -1.03 -0.93 -1.60 | -0.03 -0.07 -0.03 | 0.00 0.02 | -1.28 -1.32", "O5 | -0.12 0.74 -3.19 | -0.03 0.03 -0.03 | 0.00 0.02 | -1.31 -1.32", "O6 | 1.18 -1.27 0.01 | 0.00 -0.08 0.07 | 0.00 0.03 | -1.36 -1.40", "O7 | 2.10 1.20 -2.27 | 0.04 0.03 -0.05 | 0.00 0.01 | -1.35 -1.38", "O8 | 1.71 1.15 0.26 | 0.03 0.01 0.01 | 0.00 0.01 | -1.37 -1.39", "O9 | 1.64 -1.40 -2.54 | 0.02 -0.03 -0.01 | 0.00 0.01 | -1.38 -1.39", "O10 | 0.79 -1.42 2.65 | 0.00 0.00 0.03 | 0.00 0.00 | -1.41 -1.41", "Hf1 | -2.90 -0.37 1.72 | 0.00 0.00 0.00 | 0.00 0.00 | 2.77 2.76", "Hf2 | -0.26 0.07 3.94 | 0.00 0.00 0.00 | 0.00 0.00 | 2.77 2.77", "Hf3 | 0.24 2.37 1.25 | -0.01 -0.01 -0.02 | 0.00 0.01 | 2.78 2.78", "Hf4 | 0.14 -2.93 1.28 | 0.01 0.01 0.00 | 0.00 0.01 | 2.77 2.77", "Hf5 | -2.30 -2.48 -0.89 | 0.01 0.00 -0.01 | 0.00 0.01 | 2.79 2.78"]}, "curves_in_HSE06": {"columns": "x | Q in u½Å | the cell's energy in eV above its own minimum, of Nb_Hf–H_i(+2) | of Nb_Hf–H_i(+1). Brackets mark a point that the curve leaves out, as one charge's electrons are changing their state there or before it, and a dash one that wasn't obtained.", "points": ["-1.89 | -2.49 | 2.615 | –", "-1.41 | -1.86 | 1.412 | –", "-0.94 | -1.24 | 0.610 | (2.369)", "-0.47 | -0.61 | 0.146 | 1.379", "0.00 | 0.00 | 0.000 | 0.640", "0.25 | 0.33 | 0.041 | 0.359", "0.50 | 0.66 | 0.161 | 0.159", "0.75 | 0.99 | 0.359 | 0.040", "1.00 | 1.32 | 0.632 | 0.000", "1.47 | 1.94 | 1.342 | 0.138", "1.98 | 2.61 | 2.397 | 0.597", "2.51 | 3.30 | 3.775 | 1.398", "3.06 | 4.03 | 5.542 | 2.600"]}, "host_crystal": {"primitive_cell_Å": ["5.1136 0.0000 -0.0068", "0.0000 5.1816 0.0000", "-0.8647 0.0000 5.2237"], "supercell_matrix": [[-1, 2, -1], [1, 2, 1], [2, -1, -1]], "nearest_image_Å": 12.4, "means_over_directions_in_r²SCAN": {"optical_permittivity": 4.55, "static_permittivity": 17.6, "mean_longitudinal_optical_phonon_meV": 83}, "masses_of_one_band_and_valley_in_HSE06": {"electron": {"density_of_states": 1.6, "harmonic_mean": 1.3}, "hole": {"density_of_states": 3.1, "harmonic_mean": 2.7}}}, "notes_on_the_results": {"notes_with_values_in_HSE06_unless_they_name_another_method": ["This Nb_Hf–H_i(+1) lies 0.04 eV above the lowest that was found at that charge. The level between the two charges' lowest states is at 3.53 eV from the valence band's edge.", "In the search for starts this pair at +2 lay above its separated parts at every Fermi level, so there it isn't bound, and would last only while they can't move.", "When the lowest Nb_Hf–H_i(+1) was given a hole, it relaxed to a state 0.21 eV above the lowest Nb_Hf–H_i(+2)."]}, "run_times": ["HSE06 relaxation and search for lower electronic states in our DFT code, 4 runs (145 atoms): 29 to 74 s each on one H100.", "HSE06 in our DFT code: both charges' relaxations, the points of both curves, and the searches for lower electronic states (145 atoms): 274 s on one H100.", "HSE06 relaxation of the perfect supercell, and band edges in the primitive cell, in our DFT code (144 atoms): 19 s on one H200.", "HSE06 electron–phonon couplings with the band edges in our DFT code (145 atoms): 201 s on one H100.", "DD-r²SCAN in our DFT code: both charges' relaxations, the points of both curves, and the searches for lower electronic states (145 atoms): 365 s on one H100.", "DD-r²SCAN relaxation of the perfect supercell, and band edges in the primitive cell, in our DFT code (144 atoms): 17 s on one H200.", "HISS in our DFT code: both charges' relaxations, the points of both curves, and the searches for lower electronic states (145 atoms): 424 s on one H100.", "HISS relaxation of the perfect supercell, and band edges in the primitive cell, in our DFT code (144 atoms): 49 s on one H200.", "r²SCAN in our DFT code: both charges' relaxations, the points of both curves, and the searches for lower electronic states (145 atoms): 1,212 s on 32 vCPUs (AMD EPYC 9755).", "r²SCAN relaxation of the perfect supercell, and band edges in the primitive cell, in our DFT code (144 atoms): 20 s on 32 vCPUs (AMD EPYC)."]}